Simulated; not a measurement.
{"formula": "SrInSi", "space_group": "P6_3/mmc", "property": "relaxed structure and formation energy", "method": {"name": "r²SCAN", "program": "dft", "known_error": "On alloys and other crystals with few anions or none in our tests, it missed measured formation enthalpies by 0.05 eV per atom and volumes by 1.5% on average. Its competing phases and elements may have used any of our builds. Put on one zero, their energies agreed within 0.13 meV per atom in nine of ten, but about one magnetic run in fifty ended in another state."}, "notes": ["A learned potential took the relaxation's first steps, and DFT finished it. No distortion of lower symmetry was looked for, except any that an order of spins or orbitals brings, so the crystal may be unstable against one.", "The hull is built from a list of measured and predicted phases of these elements, in the same method. Most of those were relaxed by a learned potential and then loosely by DFT, which in a few left the potential's cell as it was.", "The states at the Fermi level are averaged over about 0.1 eV.", "A label such as Sr1 counts that element's sites, in the structure's order.", "The formation energy is relative to fcc Sr (ferromagnetic in r²SCAN, unlike the real metal; the moments lower that metal by about 8 meV per Sr atom), tetragonal In and diamond Si."], "structure": {"cell": {"a": 4.455, "c": 19.257}, "sites": [["Sr", "2a", 0, 0, 0], ["Sr", "2b", 0, 0, 0.25], ["In", "4f", "1/3", "2/3", 0.1416], ["Si", "4f", "1/3", "2/3", 0.6075]], "relaxed_in": "r²SCAN", "before_relaxation": {"source": "a calculated one from the Alexandria database", "space_group": "P6_3/mmc", "cell": {"a": 4.469, "c": 19.405}, "sites": [["Sr", "2a", 0, 0, 0], ["Sr", "2b", 0, 0, 0.25], ["In", "4f", "1/3", "2/3", 0.1416], ["Si", "4f", "1/3", "2/3", 0.6064]]}}, "values": {"formation_energy_eV_per_atom": -0.447, "energy_above_hull_meV_per_atom": 76, "cohesive_energy_eV_per_atom": 3.4, "band_gap_eV": 0.0, "states_at_fermi_level_per_eV_per_atom": 0.31, "unenhanced_sommerfeld_coefficient_mJ_per_K2_per_mol_of_atoms": 0.74, "density_g_per_cm3": 4.63, "volume_Å3_per_atom": 27.58, "magnetic_order": "none", "dimensions_of_bonding": 3, "is_polar": false, "nearest_neighbours_Å": {"In–Si": 2.65, "Sr–Si": 3.3, "Sr–In": 3.31}, "neighbours": {"Sr1": "6 Si at 3.30 Å and 6 In at 3.75 Å", "Sr2": "6 In at 3.31 Å and 6 Si at 3.76 Å", "In": "3 Si at 2.65 Å and 6 Sr (3 at 3.31 and 3 at 3.75 Å)", "Si": "3 In at 2.65 Å and 6 Sr (3 at 3.30 and 3 at 3.76 Å)"}, "lowest_mixture_of_other_formulas": [{"formula": "SrIn2", "space_group": "P6_3/mmc", "share_of_atoms": 0.5, "formation_energy_eV_per_atom": -0.621, "structure_is_from": "the Materials Project"}, {"formula": "SrSi2", "space_group": "P4_132", "share_of_atoms": 0.5, "formation_energy_eV_per_atom": -0.424, "structure_is_from": "the Materials Project"}], "energy_above_that_mixture_meV_per_atom": 76}, "notes_on_the_results": {"notes": ["Another structure of this formula, one built by analogy with a form of SrAlSi, in space group P-6m2, lies 26 meV per atom above the crystal.", "No moments survive from a start with parallel spins."]}, "run_times": {"relaxation_and_ground_state": ["The learned potential PET-MAD, first guess at the structure, which DFT may not use (12 atoms): 11 s on 4 vCPUs (AMD EPYC).", "r²SCAN single point, 4 runs (12 atoms): from 13 s (128 k-points, light settings) to 25 s (363 k-points) on 4 vCPUs (Intel Xeon), summing to 79 s.", "r²SCAN relaxation (12 atoms, 162 k-points, 4 steps): 7 s on 16 vCPUs (Intel Xeon).", "r²SCAN single point with band energies (12 atoms, 162 k-points, bands at 90 k-points): 12 s on 16 vCPUs (Intel Xeon).", "Together these used 11 vCPU-minutes."]}}